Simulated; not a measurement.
{"formula": "NiNb2O6", "space_group": "Pbcn", "property": "electronic permittivity and Born charges", "method": {"name": "HSE06 perturbation theory, with the ions held, on the structure from r²SCAN+U (U = 2.4 eV on Ni), in its magnetic order", "program": "dft", "known_error": "In our tests of HSE06 on 15 magnetic insulators, beside four in which it gave no value or didn't finish, the electronic permittivity was typically 6% from the measured one, and no crystal's mean error was much over 10%, except in two compounds of Eu, whose values were 20 and 51% too high."}, "notes": ["The structure's stability wasn't tested in HSE06.", "The remaining notes are on the crystal's structure and ground state.", "In our tests on oxides of divalent Mn or Ni, the gap in r²SCAN with a U was mostly too narrow, by up to 1.8 eV.", "r²SCAN+U can choose the wrong magnetic order, or give one to a crystal that really has none."], "caution": "Some of these results are doubtful; see the notes after them.", "structure": {"cell": {"a": 14.083, "b": 5.701, "c": 5.021}, "sites": [["Ni", "4c", 0, 0.1545, 0.25], ["Nb", "8d", 0.1588, 0.3174, 0.7456], ["O", "8d", 0.0787, 0.1156, 0.9108], ["O", "8d", 0.0945, 0.3929, 0.4213], ["O", "8d", 0.2442, 0.3763, 0.0751]], "relaxed_in": "r²SCAN+U (U = 2.4 eV on Ni)", "starting_structure": "a measured one from the Crystallography Open Database"}, "values": {"electronic_permittivity": null, "refractive_index": null, "principal_refractive_indices": null, "birefringence": null, "reflectance_below_the_gap": null, "electronic_polarisability_Å3_per_formula_unit": null, "electronic_permittivity_tensor": null, "born_charges_e": null}, "ground_state": {"method": "r²SCAN+U", "program": "dft", "energy_above_hull_meV_per_atom": 0, "magnetic_order": "ferromagnetic", "kind_of_order_is_decided_in_this_method": false}, "notes_on_the_results": {"notes": ["The numbers that follow are only as calculated, and are too unsure to count as results. The response to a field didn't converge with the k-points of our usual mesh, and a run on a finer one gave no result.", "Electronic permittivity ε∞, with the ions held: 4.86 along a, 4.75 along b and 5.24 along c, with a mean of 4.95. Well below the gap and above the vibrations, the mean gives a refractive index of 2.224, and the birefringence is 0.111.", "Born charges in e, as means over directions: Ni +2.59 (principal values +2.27, +2.36 and +3.14), Nb +6.24 (principal values +5.37, +6.12 and +7.23), O1 −2.28 (principal values −4.24, −1.49 and −1.11), O2 −2.53 (principal values −4.11, −2.40 and −1.09), O3 −2.72 (principal values −4.65, −2.48 and −1.02).", "The remaining notes are on the crystal's structure and ground state.", "The magnetic order is undecided, since the lowest states are too close to rank with confidence.", "The gap depends on the order: in r²SCAN+U and on the same k-points, another state, with opposed spins and no net moment, has a gap that is 0.15 eV wider."]}, "run_times": {"this_property": ["HSE06 single point (36 atoms, 9 k-points, spin-polarised): 3.2 min on 16 vCPUs (Intel Xeon).", "HSE06 DFPT permittivity and Born charges with their ground state (36 atoms, 9 k-points, spin-polarised): 27 min on 16 vCPUs (AMD EPYC).", "HSE06 DFPT permittivity and Born charges with their ground state, unfinished (36 atoms, 24 k-points, spin-polarised): 8.3 h on 16 vCPUs (AMD EPYC).", "Together these used 141 vCPU-hours."]}}